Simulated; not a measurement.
{"formula": "Rb2Co2NpS4", "space_group": "C2/m", "property": "relaxed structure and formation energy", "method": {"name": "r²SCAN", "program": "dft", "known_error": "On compounds of Pa to Cm in our tests, with or without rVV10, it missed over 50 measured formation enthalpies by 0.07 to 0.08 eV per atom and 147 volumes by 2.2% on average."}, "notes": ["A learned potential took the relaxation's first steps, and DFT finished it. No distortion of lower symmetry was looked for, except any that an order of spins or orbitals brings, so the crystal may be unstable against one.", "The values with spin–orbit coupling rest on a further run, with no atom moved and the spins started along c. All the others leave it out. With Pa to Cm we haven't tested the coupling's effect on the formation energy against measurement, and it can differ much between functionals and between programs.", "The hull is built from a list of measured and predicted phases of these elements, in the same method. Most of those were relaxed by a learned potential and then loosely by DFT, which in a few left the potential's cell as it was.", "In our tests the cohesive energies of 22 transition metals missed by 0.4 eV per atom on average, and a compound carries its elements' errors in proportion.", "In our tests the cohesive energies of Th to Cm missed by up to 1 eV per atom.", "The states at the Fermi level are averaged over about 0.1 eV.", "A label such as S1 counts that element's sites, in the structure's order.", "Our list of phases has no other structure of this formula, so none was compared.", "A partly filled 5f shell has several states in r²SCAN, and a calculation can end in one that is up to 0.1 eV per atom above the lowest, with another gap and another ranking of the magnetic orders. In our tests, r²SCAN's volumes for metals with moments on uranium, plutonium or americium ran from 6% too small to 15% too large.", "The moments on neptunium are the spins alone, without the orbital moment, which opposes the spin and is usually as large or larger. The real moments on neptunium, and their order, may be quite different, and in many such metals they vanish.", "Neptunium has no stable isotope, so this crystal is radioactive.", "r²SCAN can give a metal moments that are too large, or that the real one lacks, and can choose the wrong order.", "r²SCAN puts the magnetic metals Cr, Fe and Co too low in energy beside many of their compounds, so this crystal's energy above the hull may be too high."], "caution": "Some of these results are doubtful; see the notes after them.", "structure": {"cell": {"a": 14.636, "b": 3.962, "c": 7.845, "beta": 109.15}, "sites": [["Rb", "4i", 0.1317, 0, 0.5518], ["Co", "4i", 0.3144, 0, 0.0034], ["Np", "2a", 0, 0, 0], ["S", "4i", 0.2022, 0, 0.1617], ["S", "4i", 0.4715, 0, 0.2229]], "relaxed_in": "r²SCAN", "before_relaxation": {"source": "a calculated one from the Alexandria database", "left_out_as_compressed": true, "compared_with": "the relaxed cell, which is over 3% larger"}}, "values": {"formation_energy_eV_per_atom": -1.263, "energy_above_hull_meV_per_atom": 30, "cohesive_energy_eV_per_atom": 4.28, "band_gap_eV": 0.0, "states_at_fermi_level_per_eV_per_atom": 0.22, "unenhanced_sommerfeld_coefficient_mJ_per_K2_per_mol_of_atoms": 0.52, "density_g_per_cm3": 5.06, "volume_Å3_per_atom": 23.87, "magnetic_order": "ferrimagnetic", "kind_of_order_is_decided_in_this_method": false, "net_moment_μB_per_formula_unit": 1.0, "formation_energy_with_spin_orbit_eV_per_atom": -1.248, "band_gap_with_spin_orbit_eV": 0.0, "states_at_fermi_level_with_spin_orbit_per_eV_per_atom": 0.26, "dimensions_of_bonding": 3, "is_polar": false, "nearest_neighbours_Å": {"Co–S": 2.34, "Np–S": 2.76, "Rb–S": 3.33}, "neighbours": {"Rb": "7 S at 3.33 to 3.54 Å", "Co": "4 S (2 at 2.34, 1 at 2.36 and 1 at 2.38 Å) and 2 Co at 2.72 Å [CoS₄ tetrahedron, angles 107 to 116°]", "Np": "6 S (4 at 2.76 and 2 at 2.81 Å) [NpS₆ octahedron, angles 86 to 94°]", "S1": "3 Co (2 at 2.34 and 1 at 2.36 Å), 1 Np at 2.81 Å and 3 Rb (2 at 3.36 and 1 at 3.54 Å)", "S2": "1 Co at 2.38 Å, 2 Np at 2.76 Å and 4 Rb (2 at 3.33 and 2 at 3.48 Å)"}, "shortest_distances_of_other_pairs_Å": {"Co–Np": 3.37, "Rb–Rb": 3.67, "Rb–Co": 3.67, "Np–Np": 3.96}, "lowest_mixture_of_other_formulas": [{"formula": "Rb2Co3S4", "space_group": "Ibam", "share_of_atoms": 0.5, "formation_energy_eV_per_atom": -0.843, "structure_is_from": "the Materials Project"}, {"formula": "RbNpS2", "space_group": "R-3m", "share_of_atoms": 0.444, "formation_energy_eV_per_atom": -1.961, "structure_is_from": "Alexandria"}, {"formula": "Co", "share_of_atoms": 0.056}], "energy_above_that_mixture_meV_per_atom": 30}, "notes_on_the_results": {"notes": ["Through its 4 S, Co shares edges with 2 Co and 2 Np, and corners with 2 Co (Co–S–Co 116°) and 1 Np. Through its 6 S, Np shares edges with 4 Co and 2 Np, and corners with 2 Co. That count leaves out Rb.", "The formation energy is relative to bcc Rb, ferromagnetic fcc Co (lower in r²SCAN than its usual form), α-Np and orthorhombic S₈.", "The magnetic order is undecided, since the lowest states are too close to rank with confidence.", "Its electrons could fill whole bands, but these overlap the next by at least 0.83 eV. DFT can miss strong correlation in the 5f bands of neptunium, so the real states at the Fermi level may be quite different."]}, "run_times": {"relaxation_and_ground_state": ["The learned potential PET-OMat, first guess at the structure, which DFT may not use (9 atoms): 8 s on 4 vCPUs (Intel Xeon).", "r²SCAN single point (9 atoms, 60 k-points, spin-polarised): 58 s on 4 vCPUs (Intel Xeon).", "r²SCAN single point, 20 runs (spin-polarised): from 27 s (9 atoms, 225 k-points, light settings) to 17 min (18 atoms, 320 k-points) on 16 vCPUs (Intel Xeon), summing to 57 min.", "r²SCAN relaxation, 6 runs (spin-polarised): from 3.3 min (18 atoms, 54 k-points, 7 steps) to 13 min (18 atoms, 120 k-points, 11 steps) on 16 vCPUs (Intel Xeon), summing to 40 min.", "r²SCAN relaxation, with its SCF unconverged (9 atoms, 200 k-points, spin-polarised, 3 steps): 4.1 min on 16 vCPUs (Intel Xeon).", "r²SCAN single point with band energies, 2 runs (9 atoms, 640 k-points, spin-polarised): 6.8 min (bands at 58 k-points) and 12 min (bands at 333 k-points) on 16 vCPUs (Intel Xeon).", "r²SCAN single point with density of states (9 atoms, 96 k-points, 768-point k-mesh for the density of states, spin-polarised): 1.9 min on 16 vCPUs (Intel Xeon).", "r²SCAN+SOC single point with density of states (9 atoms, 96 k-points, 768-point k-mesh for the density of states): 7.5 min on 16 vCPUs (Intel Xeon).", "Together these used 35 vCPU-hours."]}}